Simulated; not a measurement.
{"formula": "Ti4Co4Ge7", "space_group": "I4/mmm", "property": "optical response and colour of a metal", "method": {"name": "r²SCAN", "program": "dft", "known_error": "In our tests on 21 metals, its reflectance near 633 nm missed the measured one by 4 percentage points in the median, but by 19 to 28 in copper, TiN and AuAl₂, and in an earlier test by 38 in VN."}, "notes": ["The spectrum is that of independent particles, without local fields or spin–orbit coupling. The free electrons' damping isn't calculated, but taken as 0.1 eV. The transitions between bands are smeared by 0.1 eV, and their lifetimes, which would smooth peaks and dips, are left out.", "A reflectance is a flat surface's at normal incidence, and the colour is that of its mirror reflection in daylight. They and ε are means over polarisations. The film is free-standing and has that mean ε, and the sunlight is AM1.5G. The sphere is far smaller than the wavelength, and a value for a range is a mean over photon energy.", "The lowest plasmon is taken as the first energy at which ε₁ rises through zero with an ε₂ under 2, or under 5 if that zero is sharp. The strongest peak of energy loss can lie far higher. Over 8 eV ε₁ often grazes zero, so the plasmon can be many eV wide, and another zero could have counted. Its energy hasn't been tested against measurement.", "The remaining notes are on the crystal's structure and ground state.", "r²SCAN puts the magnetic metals Cr, Fe and Co too low in energy beside many of their compounds, so one that has been made can seem unstable, most of all where that element is among its competing phases."], "values": {"unscreened_plasma_energy_of_free_electrons_eV": 2.18, "least_unscreened_plasma_energy_over_polarisations_eV": 1.74, "polarisation_of_plasmon_and_onset": "along c", "lowest_plasmon_eV": 20.67, "interband_onset_eV": null, "reflectance_percent": {"450 nm": 44, "550 nm": 46, "633 nm": 47, "650 nm": 48}, "permittivity_at_633_nm": {"ε1": 4.2, "ε2": 16}, "interband_ε2": {"0.5 eV": 74, "0.75 eV": 51, "1 eV": 35, "1.25 eV": 23, "1.5 eV": 20, "2 eV": 16, "3 eV": 13, "5 eV": 14}, "colour_CIELAB": {"L*": 74, "a*": -1, "b*": 2, "C*": 2}, "sunlight_absorbed_by_an_opaque_piece_percent": 47, "daylight_through_a_10_nm_film_percent": 27, "width_of_hyperbolic_range_eV": 0.0, "absorption_of_a_small_sphere_in_water_um2_per_um3": {"400 to 700 nm": 14, "700 to 1350 nm": 5.9}, "mean_interband_ε2_from_800_to_2500_nm": 38}, "structure": {"cell": {"a": 12.773, "c": 5.048}, "sites": [["Ti", "8h", 0.3631, 0.3631, 0], ["Ti", "8i", 0.1922, 0, 0], ["Co", "16k", 0.15, 0.65, 0.25], ["Ge", "4e", 0, 0, 0.251], ["Ge", "8h", 0.2033, 0.2033, 0], ["Ge", "8i", 0.4031, 0, 0], ["Ge", "8j", 0.215, 0.5, 0]], "relaxed_in": "r²SCAN", "starting_structure": "a calculated one from the Materials Project"}, "ground_state": {"method": "r²SCAN", "program": "dft", "energy_above_hull_meV_per_atom": 16, "magnetic_order": "none"}, "notes_on_the_results": {"notes": ["The free electrons' plasma energy is 2.18 eV (1.7 across c and 2.9 along c). The plasmon is given for light polarised along c, where the crystal conducts best. That polarisation's ε₁ first rises through zero at 1.19 eV, but with an ε₂ of 17 that is too damped to count as a plasmon. The lowest zero that is sharp, or has little loss, is the plasmon at 20.67 eV.", "Up to 8 eV, the mean ε₂ of the transitions between bands has a local peak of 15 at 5.4 eV. For light polarised along c, the ε₂ of the transitions between bands is already over 1 at 0.3 eV, the lowest energy that is looked at, so no onset is given. A clear window, in which it stays under 1 just above the plasmon, is looked for only where the plasmon lies under 5 eV.", "The absorption of a small sphere of it in water has no strong, clear peak between 0.5 and 5 eV, but rises to 33 μm² per μm³ by 5 eV. The sphere's plasmon needs ε₁ near −3.5 and a small ε₂.", "From 0.3 eV, the lowest energy that is looked at, to 0.65 eV, ε₁ is negative for one polarisation and positive for another, and that is the widest of several such stretches. But to count as hyperbolic it has to be larger in size than ε₂ in both, and no such range is 0.05 eV wide. Within that stretch it comes nearest at 0.51 eV, where ε is 13 + 86i across c and −45 + 58i along c."]}, "run_times": {"this_property": ["r²SCAN single point with independent-particle optics (30 atoms, 160 k-points, 208 empty bands): 76 min on 16 vCPUs (AMD EPYC)."]}}